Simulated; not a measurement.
{"formula": "Na3Ag3CuF8", "space_group": "C2/m", "property": "magnetic ground state among collinear orders", "method": {"name": "r²SCAN+U (U = 3 eV on Cu)", "program": "dft", "known_error": "It can choose the wrong order, or give one to a crystal that really has none, and on three antiferromagnets of divalent Cu in our tests, r²SCAN with a U made the strongest coupling 1.3 to 1.9 times the measured one. Its competing phases and elements may have used any of our builds. Put on one zero, their energies agreed within 0.13 meV per atom in nine of ten, but about one magnetic run in fifty ended in another state."}, "notes": ["The moments are spins alone, and a site's is that within a sphere whose radius is about 0.4 of its atom's shortest bond.", "A label such as F3 counts that element's sites, in the structure's order.", "In our tests on five chlorides and bromides, the gap in r²SCAN with a U was up to 1.5 eV too narrow. We have tested no fluoride, whose gap may be several eV too narrow.", "Where Cu is beyond divalent, the gap and the moments can be false: r²SCAN with a U gave both to LaCuO₃, whose films are paramagnetic metals (Wang et al., arXiv:2504.07369, 2025)."], "caution": "Some of these results are doubtful; see the notes after them.", "structure": {"cell": {"a": 11.3, "b": 6.447, "c": 6.776, "beta": 121.59}, "sites": [["Na", "2a", 0, 0, 0], ["Na", "4e", 0.25, 0.25, 0], ["Ag", "2d", 0, 0.5, 0.5], ["Ag", "4f", 0.25, 0.25, 0.5], ["Cu", "2b", 0, 0.5, 0], ["F", "4i", 0.2352, 0, 0.2144], ["F", "4i", 0.2655, 0, 0.7738], ["F", "8j", 0.0132, 0.2871, 0.811]], "relaxed_in": "r²SCAN+U (U = 3 eV on Cu)", "starting_structure": "a calculated one from the Alexandria database"}, "values": {"magnetic_order": "ferromagnetic", "kind_of_order_is_decided_in_this_method": false, "net_moment_μB_per_formula_unit": 1.0, "magnetisation_T": 0.055, "site_moments_μB": {"Cu": 0.8, "F3": 0.05}, "list_of_orders": [{"order": "spins opposed in all of the Cu–Cu pairs at 6.45 Å, half at 6.50 Å and all at 6.78 Å", "energy_meV_per_magnetic_atom": -0.2}, {"order": "spins opposed in none of the Cu–Cu pairs at 6.45 Å, none at 6.50 Å and all at 6.78 Å", "energy_meV_per_magnetic_atom": -0.1}, {"order": "spins opposed in none of the Cu–Cu pairs at 6.45 Å, all at 6.50 Å and all at 6.78 Å", "energy_meV_per_magnetic_atom": -0.1}, {"order": "spins opposed in all of the Cu–Cu pairs at 6.45 Å, half at 6.50 Å and none at 6.78 Å", "energy_meV_per_magnetic_atom": -0.1}, {"order": "parallel spins", "energy_meV_per_magnetic_atom": 0}]}, "ground_state": {"method": "r²SCAN+U", "program": "dft", "energy_above_hull_meV_per_atom": 29}, "notes_on_the_results": {"notes": ["By their coarse meshes of k-points, the list's energies can be several meV off.", "The lowest orders that were compared lie within 1 meV per magnetic atom of each other, so in this method the crystal would order only below about 10 K, if at all, unless other pairs of spins couple more strongly.", "The magnetic order is undecided, since the lowest states are too close to rank with confidence. One of them has opposed spins and no net moment, and the values are for another.", "No state is clearly lower than this one, of those found from seven collinear starts. The list's distances and energies, per Cu, are from rougher runs with fewer k-points, on the structure relaxed from parallel spins. With the full k-points, and relaxed only where that promised a gain, the best other state lies 0.2 meV per Cu lower. That is so slight that parallel spins are shown by convention. The list leaves out further states, from 0.0 up.", "The electrons with a U may settle in several states, and this is the lowest that a search found in this cell."]}}